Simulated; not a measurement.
{"formula": "Zr4RhIr", "space_group": "I422", "property": "surface energy and work function", "of": {"face": "(2 1 1)", "terminations": ["Rh, with Zr at 0.20 Å beneath it as cut", "Ir, with Zr at 0.20 Å beneath it as cut"]}, "method": {"name": "r²SCAN on a slab", "program": "dft", "known_error": "In our r²SCAN tests, work functions were 0.2 eV too low on average and up to 0.7 (37 faces of 16 crystals), and five elements' mean surface energies within 21% of measurement; compounds' are untested."}, "notes": ["The surface stress is rough: in our test on one face of a metal, it went from 0.8 to 1.9 N/m with the mesh and the thickness.", "The cut breaks 27.8 Zr–Zr (3.15 to 3.63 Å), 8.6 Zr–Ir (2.80 Å), 8.6 Zr–Rh (2.80 Å) and 2.1 Rh–Ir (2.87 Å) bonds per nm², for the two new faces together.", "The slab's two sides differ, so its energy and stress are their means, and any pair of numbers is in the order of the terminations.", "The slab is bare and stoichiometric. A learned potential (PET-OMat) chose its cut and starting positions, from which r²SCAN relaxed it, with its middle held. A reconstruction may have been missed, and no other thickness was tried.", "The values leave out spin–orbit coupling."], "structure": {"cell": {"a": 6.491, "c": 5.742}, "sites": [["Zr", "8j", 0.1714, 0.6714, 0.25], ["Rh", "2a", 0, 0, 0], ["Ir", "2b", 0, 0, 0.5]], "relaxed_in": "r²SCAN", "starting_structure": "a calculated one from the Alexandria database", "slab": {"atoms": 30, "thickness_A": 13.0, "surface_cell": {"a": 5.41, "b": 8.67, "gamma": 95.6}}}, "values": {"mean_surface_energy_J_per_m2": 1.82, "work_function_eV": [3.94, 3.98], "mean_tensile_surface_stress_averaged_over_directions_N_per_m": 1.8, "outer_atoms_move_out_from_slab_middle_A": [{"Rh": -0.16}, {"Ir": -0.22}]}, "ground_state": {"method": "r²SCAN", "program": "dft", "energy_above_hull_meV_per_atom": 18, "magnetic_order": "none"}, "run_times": {"this_property": ["The learned potential PET-OMat, first guess at the structure, which DFT may not use (6 atoms): 12 s on 4 vCPUs (AMD EPYC).", "The learned potential PET-OMat, screening and relaxations of candidate slabs, 3 runs (at most 112 atoms): from 33 s (1 face) to 2.0 min (13 faces) on 16 vCPUs, summing to 3.2 min.", "r²SCAN relaxation in a fixed cell, 5 runs (cell with vacuum): from 26 s (18 atoms, 49 k-points, 6 steps) to 2.6 min (30 atoms, 35 k-points, 6 steps) on 16 vCPUs, summing to 8.4 min.", "r²SCAN single point, 7 runs: from 38 s (18 atoms, 100 k-points, cell with vacuum) to 2.9 min (36 atoms, 60 k-points, cell with vacuum) on 16 vCPUs, summing to 8.8 min.", "r²SCAN single point, 3 runs (6 atoms): from 49 s (1,500 k-points) to 1.8 min (1,820 k-points) on 4 vCPUs (AMD EPYC), summing to 3.5 min.", "Together these used 5.7 vCPU-hours.", "These runs were for 5 cuts of its faces together."]}}